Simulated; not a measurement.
{"series": "HfO2 with n Mg on cation sites and n anion vacancies, in a cell of 32 formula units, as a (111) film at 0% strain", "what_changes": "the number n", "about": "These values are gathered from the members' own records, and the series may have further members that aren't given here. A pair of members is compared in the methods that have both. The methods disagree on it if two put it in opposite orders, each by more than any stated margin, and it's otherwise too close to tell if one is within that margin. Signs are counted likewise. A percentage is null where the mean size is within the margin. Agreement between methods doesn't show that they're right.", "quantities": [{"quantity": "the monoclinic (P2₁/c) phase's energy over that of the polar phase in the film's named orientation, in meV per formula unit", "methods_and_checks": ["DFT, from structures that the learned potential PET-MAD proposed. Each semilocal functional has its own relaxations, and any other method is a single point on those of r²SCAN+rVV10. A film is a bulk cell, strained from its own composition's stress-free polar phase. This phase takes its lowest orientation on that plane in r²SCAN+rVV10, while the polar one that it's set against isn't turned. The other methods mostly keep that orientation, which needn't be their lowest. The nearest checks against measurements follow, for r²SCAN+rVV10. The tetragonal phase's energy over the monoclinic's at 0 K, against the heats of that change in hot HfO2 and ZrO2: 28% too high on 2 values (mark 30%); the change is 98% off. This missed our marks. Whether the dopants with which one lab found a high remanent polarisation (Y, La, Sr, Ba, Nd, Sm and Er) favour polar over monoclinic HfO2, at 6.25%, more than those with a low one (Al, Ga, In, Mg, Co and Ni): 42 of 42 pairs go the right way. This met our marks. The order within either group wasn't tested. Which way HfO2's phases move with more Y, Sr, Ba, Mg or Ce, against experiment: 5 of 6 go the right way. This met our marks. The wrong one is Mg's."], "members": [{"member": "n = 0 (Hf32O64)", "note": "Its own record lists a doubt. The cell that is listed as the monoclinic phase is strongly distorted, and lies 28% of the way to the tetragonal phase.", "r²SCAN": 24.4, "PBEsol": 35.7, "LDA": 58.4, "HSE06": 9.7}, {"member": "n = 1 (Hf31MgO63)", "note": "A cell that was begun as the Pbcn phase ended nearest to the monoclinic one, 4.3 meV per formula unit lower in r²SCAN+rVV10, and isn't counted. Its own record lists a doubt. The cell that is listed as the monoclinic phase is strongly distorted, and lies 29% of the way to the tetragonal phase.", "r²SCAN": 23.7, "PBEsol": 34.2, "LDA": 55.6, "HSE06": 9.7}, {"member": "n = 2 (Hf30Mg2O62)", "note": "Its own record lists a doubt. The cell that is listed as the monoclinic phase is strongly distorted, and lies 35% of the way to the tetragonal phase.", "r²SCAN": 18.2, "PBEsol": 26.4, "LDA": 41.9, "HSE06": 7.7}]}, {"quantity": "the tetragonal (P4₂/nmc) phase's energy over that of the polar phase in the film's named orientation, in meV per formula unit", "methods_and_checks": ["DFT, from structures that the learned potential PET-MAD proposed. Each semilocal functional has its own relaxations, and any other method is a single point on those of r²SCAN+rVV10. A film is a bulk cell, strained from its own composition's stress-free polar phase. This phase takes its lowest orientation on that plane in r²SCAN+rVV10, while the polar one that it's set against isn't turned. The other methods mostly keep that orientation, which needn't be their lowest. The nearest checks against measurements follow, for r²SCAN+rVV10. The tetragonal phase's energy over the monoclinic's at 0 K, against the heats of that change in hot HfO2 and ZrO2: 28% too high on 2 values (mark 30%); the change is 98% off. This missed our marks. Whether the dopants with which one lab found a high remanent polarisation (Y, La, Sr, Ba, Nd, Sm and Er) favour polar over monoclinic HfO2, at 6.25%, more than those with a low one (Al, Ga, In, Mg, Co and Ni): 42 of 42 pairs go the right way. This met our marks. The order within either group wasn't tested. Which way HfO2's phases move with more Y, Sr, Ba, Mg or Ce, against experiment: 5 of 6 go the right way. This met our marks. The wrong one is Mg's."], "members": [{"member": "n = 0 (Hf32O64)", "r²SCAN+rVV10": 81.8, "r²SCAN": 83.0, "PBEsol": 75.9, "LDA": 69.6, "HSE06": 77.7}, {"member": "n = 1 (Hf31MgO63)", "note": "Its own record lists a doubt. The cell that is listed as tetragonal is so only on average. It has distorted with the cell's own period, and only 41% of the Hf and Zr that could have eight bonds keep them. An undistorted tetragonal phase would lie higher.", "r²SCAN+rVV10": 51.7, "r²SCAN": 51.9, "PBEsol": 46.2, "LDA": 42.4, "HSE06": 48.4}, {"member": "n = 2 (Hf30Mg2O62)", "note": "Its own record lists a doubt. The cell that is listed as tetragonal is so only on average. It has distorted with the cell's own period, and only 62% of the Hf and Zr that could have eight bonds keep them. An undistorted tetragonal phase would lie higher.", "r²SCAN": 21.7, "PBEsol": 15.3, "LDA": 6.1, "HSE06": 17.1}]}, {"quantity": "the best-oriented polar phase's energy over that of the polar phase in the film's named orientation, in meV per formula unit", "methods_and_checks": ["DFT, from structures that the learned potential PET-MAD proposed. Each semilocal functional has its own relaxations, and any other method is a single point on those of r²SCAN+rVV10. A film is a bulk cell, strained from its own composition's stress-free polar phase. This phase takes its lowest orientation on that plane in r²SCAN+rVV10, while the polar one that it's set against isn't turned. The other methods mostly keep that orientation, which needn't be their lowest. The nearest checks against measurements follow, for r²SCAN+rVV10. The tetragonal phase's energy over the monoclinic's at 0 K, against the heats of that change in hot HfO2 and ZrO2: 28% too high on 2 values (mark 30%); the change is 98% off. This missed our marks. Whether the dopants with which one lab found a high remanent polarisation (Y, La, Sr, Ba, Nd, Sm and Er) favour polar over monoclinic HfO2, at 6.25%, more than those with a low one (Al, Ga, In, Mg, Co and Ni): 42 of 42 pairs go the right way. This met our marks. The order within either group wasn't tested. Which way HfO2's phases move with more Y, Sr, Ba, Mg or Ce, against experiment: 5 of 6 go the right way. This met our marks. The wrong one is Mg's."], "members": [{"member": "n = 0 (Hf32O64)", "r²SCAN+rVV10": 0.0, "r²SCAN": 0.0, "PBEsol": 0.0, "LDA": 0.0, "HSE06": 0.0}, {"member": "n = 1 (Hf31MgO63)", "r²SCAN+rVV10": 0.0, "r²SCAN": 0.0, "PBEsol": 0.0, "LDA": 0.0, "HSE06": 0.0}, {"member": "n = 2 (Hf30Mg2O62)", "r²SCAN+rVV10": 0.0, "r²SCAN": 0.0, "PBEsol": 0.0, "LDA": 0.0, "HSE06": 0.0}], "agreement": {"margin": 2.0, "all methods": {"on_each_member's_sign": {"agree": 0, "disagree": 0, "too_close_to_tell": 3}, "on_each_pair's_order": {"agree": 0, "disagree": 0, "too_close_to_tell": 3}}, "r²SCAN against r²SCAN+rVV10": {"on_each_member's_sign": {"agree": 0, "disagree": 0, "too_close_to_tell": 3}, "on_each_pair's_order": {"agree": 0, "disagree": 0, "too_close_to_tell": 3}, "mean_difference": 0.0, "mean_absolute_difference_as_percent_of_the_mean_size": null, "mean_absolute_difference_in_changes_between_members_as_percent_of_their_mean_size": null}, "PBEsol against r²SCAN+rVV10": {"on_each_member's_sign": {"agree": 0, "disagree": 0, "too_close_to_tell": 3}, "on_each_pair's_order": {"agree": 0, "disagree": 0, "too_close_to_tell": 3}, "mean_difference": 0.0, "mean_absolute_difference_as_percent_of_the_mean_size": null, "mean_absolute_difference_in_changes_between_members_as_percent_of_their_mean_size": null}, "LDA against r²SCAN+rVV10": {"on_each_member's_sign": {"agree": 0, "disagree": 0, "too_close_to_tell": 3}, "on_each_pair's_order": {"agree": 0, "disagree": 0, "too_close_to_tell": 3}, "mean_difference": 0.0, "mean_absolute_difference_as_percent_of_the_mean_size": null, "mean_absolute_difference_in_changes_between_members_as_percent_of_their_mean_size": null}, "HSE06 against r²SCAN+rVV10": {"on_each_member's_sign": {"agree": 0, "disagree": 0, "too_close_to_tell": 3}, "on_each_pair's_order": {"agree": 0, "disagree": 0, "too_close_to_tell": 3}, "mean_difference": 0.0, "mean_absolute_difference_as_percent_of_the_mean_size": null, "mean_absolute_difference_in_changes_between_members_as_percent_of_their_mean_size": null}}}, {"quantity": "the polar phase's gap, in eV", "methods_and_checks": ["DFT, from structures that the learned potential PET-MAD proposed. Each semilocal functional has its own relaxations, and any other method is a single point on those of r²SCAN+rVV10. A film is a bulk cell, strained from its own composition's stress-free polar phase. The gap counts a defect's level. The nearest checks against measurements follow. The HSE06 gap, against a film of Hf0.5Zr0.5O2: 6% too high on 1 value (mark 10%). This met our marks."], "members": [{"member": "n = 0 (Hf32O64)", "r²SCAN+rVV10": 4.98, "r²SCAN": 4.98, "PBEsol": 4.38, "LDA": 4.37, "HSE06": 6.14}, {"member": "n = 1 (Hf31MgO63)", "r²SCAN+rVV10": 4.19, "r²SCAN": 4.28, "PBEsol": 3.77, "LDA": 3.73, "HSE06": 5.37}, {"member": "n = 2 (Hf30Mg2O62)", "r²SCAN+rVV10": 4.31, "r²SCAN": 4.37, "PBEsol": 3.85, "LDA": 3.83, "HSE06": 5.45}], "agreement": {"margin": 0.03, "all methods": {"on_each_member's_sign": {"agree": 3, "disagree": 0}, "on_each_pair's_order": {"agree": 3, "disagree": 0}}, "r²SCAN against r²SCAN+rVV10": {"on_each_member's_sign": {"agree": 3, "disagree": 0}, "on_each_pair's_order": {"agree": 3, "disagree": 0}, "mean_difference": 0.05, "mean_absolute_difference_as_percent_of_the_mean_size": 1.1, "mean_absolute_difference_in_changes_between_members_as_percent_of_their_mean_size": 11.4}, "PBEsol against r²SCAN+rVV10": {"on_each_member's_sign": {"agree": 3, "disagree": 0}, "on_each_pair's_order": {"agree": 3, "disagree": 0}, "mean_difference": -0.493, "mean_absolute_difference_as_percent_of_the_mean_size": 11.0, "mean_absolute_difference_in_changes_between_members_as_percent_of_their_mean_size": 22.8}, "LDA against r²SCAN+rVV10": {"on_each_member's_sign": {"agree": 3, "disagree": 0}, "on_each_pair's_order": {"agree": 3, "disagree": 0}, "mean_difference": -0.517, "mean_absolute_difference_as_percent_of_the_mean_size": 11.5, "mean_absolute_difference_in_changes_between_members_as_percent_of_their_mean_size": 19.0}, "HSE06 against r²SCAN+rVV10": {"on_each_member's_sign": {"agree": 3, "disagree": 0}, "on_each_pair's_order": {"agree": 3, "disagree": 0}, "mean_difference": 1.16, "mean_absolute_difference_as_percent_of_the_mean_size": 25.8, "mean_absolute_difference_in_changes_between_members_as_percent_of_their_mean_size": 5.1}}}, {"quantity": "the barrier to uniform reversal by the tetragonal structure, in meV per formula unit", "methods_and_checks": ["DFT, from structures that the learned potential PET-MAD proposed. Each semilocal functional has its own relaxations, and any other method is a single point on those of r²SCAN+rVV10. A film is a bulk cell, strained from its own composition's stress-free polar phase. A barrier is its top over the starting state, so it leaves out the larger climb from any lower structure on the way. Barriers have no measured values. The nearest checks against measurements follow, for r²SCAN+rVV10. The steepest slope of a uniform reversal's energy against its polarisation, on the route where it's least, against the coercive fields along c of (111) HfO2 films with Ce, Y or Zr: 7.7 times as large on 5 values (mark 50%). This missed our marks. Films switch by nuclei and moving walls."], "members": [{"member": "n = 0 (Hf32O64)", "r²SCAN+rVV10": 86.2, "r²SCAN": 85.0, "PBEsol": 80.4, "LDA": 79.7, "HSE06": 81.0}, {"member": "n = 1 (Hf31MgO63)", "r²SCAN+rVV10": 67.7, "r²SCAN": 66.1, "PBEsol": 62.5, "LDA": 62.7, "HSE06": 62.8}, {"member": "n = 2 (Hf30Mg2O62)", "r²SCAN+rVV10": 47.3, "r²SCAN": 47.0, "PBEsol": 44.4, "LDA": 42.7, "HSE06": 45.3}], "agreement": {"margin": 2.0, "all methods": {"on_each_member's_sign": {"agree": 3, "disagree": 0}, "on_each_pair's_order": {"agree": 3, "disagree": 0}}, "r²SCAN against r²SCAN+rVV10": {"on_each_member's_sign": {"agree": 3, "disagree": 0}, "on_each_pair's_order": {"agree": 3, "disagree": 0}, "mean_difference": -1.03, "mean_absolute_difference_as_percent_of_the_mean_size": 1.5, "mean_absolute_difference_in_changes_between_members_as_percent_of_their_mean_size": 3.3}, "PBEsol against r²SCAN+rVV10": {"on_each_member's_sign": {"agree": 3, "disagree": 0}, "on_each_pair's_order": {"agree": 3, "disagree": 0}, "mean_difference": -4.63, "mean_absolute_difference_as_percent_of_the_mean_size": 6.9, "mean_absolute_difference_in_changes_between_members_as_percent_of_their_mean_size": 7.5}, "LDA against r²SCAN+rVV10": {"on_each_member's_sign": {"agree": 3, "disagree": 0}, "on_each_pair's_order": {"agree": 3, "disagree": 0}, "mean_difference": -5.37, "mean_absolute_difference_as_percent_of_the_mean_size": 8.0, "mean_absolute_difference_in_changes_between_members_as_percent_of_their_mean_size": 4.9}, "HSE06 against r²SCAN+rVV10": {"on_each_member's_sign": {"agree": 3, "disagree": 0}, "on_each_pair's_order": {"agree": 3, "disagree": 0}, "mean_difference": -4.03, "mean_absolute_difference_as_percent_of_the_mean_size": 6.0, "mean_absolute_difference_in_changes_between_members_as_percent_of_their_mean_size": 8.2}}}, {"quantity": "the barrier to uniform reversal across the cation planes, in meV per formula unit", "methods_and_checks": ["DFT, from structures that the learned potential PET-MAD proposed. Each semilocal functional has its own relaxations, and any other method is a single point on those of r²SCAN+rVV10. A film is a bulk cell, strained from its own composition's stress-free polar phase. A barrier is its top over the starting state, so it leaves out the larger climb from any lower structure on the way. Barriers have no measured values. The nearest checks against measurements follow, for r²SCAN+rVV10. The steepest slope of a uniform reversal's energy against its polarisation, on the route where it's least, against the coercive fields along c of (111) HfO2 films with Ce, Y or Zr: 7.7 times as large on 5 values (mark 50%). This missed our marks. Films switch by nuclei and moving walls."], "members": [{"member": "n = 0 (Hf32O64)", "r²SCAN+rVV10": 171.1, "r²SCAN": 184.4, "PBEsol": 173.4, "LDA": 171.7, "HSE06": 200.3}, {"member": "n = 1 (Hf31MgO63)", "r²SCAN+rVV10": 162.1, "r²SCAN": 173.0, "PBEsol": 162.6, "LDA": 161.2, "HSE06": 187.0}, {"member": "n = 2 (Hf30Mg2O62)", "r²SCAN+rVV10": 172.3, "r²SCAN": 180.9, "PBEsol": 169.4, "LDA": 169.7, "HSE06": 192.6}], "agreement": {"margin": 2.0, "all methods": {"on_each_member's_sign": {"agree": 3, "disagree": 0}, "on_each_pair's_order": {"agree": 2, "disagree": 0, "too_close_to_tell": 1}}, "r²SCAN against r²SCAN+rVV10": {"on_each_member's_sign": {"agree": 3, "disagree": 0}, "on_each_pair's_order": {"agree": 2, "disagree": 0, "too_close_to_tell": 1}, "mean_difference": 10.9, "mean_absolute_difference_as_percent_of_the_mean_size": 6.5, "mean_absolute_difference_in_changes_between_members_as_percent_of_their_mean_size": 46.1}, "PBEsol against r²SCAN+rVV10": {"on_each_member's_sign": {"agree": 3, "disagree": 0}, "on_each_pair's_order": {"agree": 2, "disagree": 0, "too_close_to_tell": 1}, "mean_difference": -0.0333, "mean_absolute_difference_as_percent_of_the_mean_size": 1.1, "mean_absolute_difference_in_changes_between_members_as_percent_of_their_mean_size": 51.0}, "LDA against r²SCAN+rVV10": {"on_each_member's_sign": {"agree": 3, "disagree": 0}, "on_each_pair's_order": {"agree": 2, "disagree": 0, "too_close_to_tell": 1}, "mean_difference": -0.967, "mean_absolute_difference_as_percent_of_the_mean_size": 0.8, "mean_absolute_difference_in_changes_between_members_as_percent_of_their_mean_size": 31.4}, "HSE06 against r²SCAN+rVV10": {"on_each_member's_sign": {"agree": 3, "disagree": 0}, "on_each_pair's_order": {"agree": 2, "disagree": 0, "too_close_to_tell": 1}, "mean_difference": 24.8, "mean_absolute_difference_as_percent_of_the_mean_size": 14.7, "mean_absolute_difference_in_changes_between_members_as_percent_of_their_mean_size": 87.3}}}, {"quantity": "the barrier on the lowest free path found, in meV per formula unit", "methods_and_checks": ["DFT, from structures that the learned potential PET-MAD proposed. Each semilocal functional has its own relaxations, and any other method is a single point on those of r²SCAN+rVV10. A film is a bulk cell, strained from its own composition's stress-free polar phase. A barrier is its top over the starting state, so it leaves out the larger climb from any lower structure on the way. On a free path the rows of atoms needn't reverse in step, so its barrier depends on the cell's size. The main method is r²SCAN+rVV10. The other methods have only the saddle that is highest in the main one. Barriers have no measured values. The nearest checks against measurements follow, for r²SCAN+rVV10. The steepest slope of a uniform reversal's energy against its polarisation, on the route where it's least, against the coercive fields along c of (111) HfO2 films with Ce, Y or Zr: 7.7 times as large on 5 values (mark 50%). This missed our marks. Films switch by nuclei and moving walls."], "members": [{"member": "n = 0 (Hf32O64)", "r²SCAN+rVV10": 62.4, "r²SCAN": 66.7, "PBEsol": 61.2, "LDA": 61.1}, {"member": "n = 1 (Hf31MgO63)", "r²SCAN+rVV10": 46.3, "r²SCAN": 40.0, "PBEsol": 38.0, "LDA": 45.7, "HSE06": 36.1}, {"member": "n = 2 (Hf30Mg2O62)", "r²SCAN+rVV10": 38.7, "r²SCAN": 39.5, "PBEsol": 36.2, "LDA": 33.8, "HSE06": 36.6}]}, {"quantity": "the polarisation that reverses by the tetragonal structure, in μC/cm²", "methods_and_checks": ["DFT, from structures that the learned potential PET-MAD proposed. Each semilocal functional has its own relaxations, and any other method is a single point on those of r²SCAN+rVV10. A film is a bulk cell, strained from its own composition's stress-free polar phase. The nearest checks against measurements follow, for r²SCAN+rVV10. The polarisation by the tetragonal route, against spontaneous ones inferred from Y-doped HfO2 films: 12% off on 3 values (mark 20%). This met our marks. That polarisation, against √3 times the remanent one of (111) HfO2 films with Ce, Y or Zr: 2.1 times as large on 5 values (mark 20%); the changes are 46% off; 2 of 2 go the right way. This missed our marks. A remanent value counts only the part of a film that is polar and switches."], "members": [{"member": "n = 0 (Hf32O64)", "r²SCAN+rVV10": 53.9, "r²SCAN": 52.1, "PBEsol": 54.4, "LDA": 56.8}, {"member": "n = 1 (Hf31MgO63)", "r²SCAN+rVV10": 50.1, "r²SCAN": 48.2, "PBEsol": 50.4, "LDA": 52.6}, {"member": "n = 2 (Hf30Mg2O62)", "r²SCAN+rVV10": 46.4, "r²SCAN": 45.2, "PBEsol": 46.9, "LDA": 48.8}], "agreement": {"margin": 0.3, "all methods": {"on_each_member's_sign": {"agree": 3, "disagree": 0}, "on_each_pair's_order": {"agree": 3, "disagree": 0}}, "r²SCAN against r²SCAN+rVV10": {"on_each_member's_sign": {"agree": 3, "disagree": 0}, "on_each_pair's_order": {"agree": 3, "disagree": 0}, "mean_difference": -1.63, "mean_absolute_difference_as_percent_of_the_mean_size": 3.3, "mean_absolute_difference_in_changes_between_members_as_percent_of_their_mean_size": 9.3}, "PBEsol against r²SCAN+rVV10": {"on_each_member's_sign": {"agree": 3, "disagree": 0}, "on_each_pair's_order": {"agree": 3, "disagree": 0}, "mean_difference": 0.433, "mean_absolute_difference_as_percent_of_the_mean_size": 0.9, "mean_absolute_difference_in_changes_between_members_as_percent_of_their_mean_size": 2.7}, "LDA against r²SCAN+rVV10": {"on_each_member's_sign": {"agree": 3, "disagree": 0}, "on_each_pair's_order": {"agree": 3, "disagree": 0}, "mean_difference": 2.6, "mean_absolute_difference_as_percent_of_the_mean_size": 5.2, "mean_absolute_difference_in_changes_between_members_as_percent_of_their_mean_size": 6.7}}}, {"quantity": "the polarisation that reverses across the cation planes, in μC/cm²", "methods_and_checks": ["DFT, from structures that the learned potential PET-MAD proposed. Each semilocal functional has its own relaxations, and any other method is a single point on those of r²SCAN+rVV10. A film is a bulk cell, strained from its own composition's stress-free polar phase. The nearest checks against measurements follow, for r²SCAN+rVV10. The polarisation by the tetragonal route, against spontaneous ones inferred from Y-doped HfO2 films: 12% off on 3 values (mark 20%). This met our marks. That polarisation, against √3 times the remanent one of (111) HfO2 films with Ce, Y or Zr: 2.1 times as large on 5 values (mark 20%); the changes are 46% off; 2 of 2 go the right way. This missed our marks. A remanent value counts only the part of a film that is polar and switches."], "members": [{"member": "n = 0 (Hf32O64)", "r²SCAN+rVV10": 68.1, "r²SCAN": 69.3, "PBEsol": 67.7, "LDA": 67.4}, {"member": "n = 1 (Hf31MgO63)", "r²SCAN+rVV10": 66.9, "r²SCAN": 68.0, "PBEsol": 66.6, "LDA": 66.3}, {"member": "n = 2 (Hf30Mg2O62)", "r²SCAN+rVV10": 69.3, "r²SCAN": 69.9, "PBEsol": 68.9, "LDA": 69.1}], "agreement": {"margin": 0.3, "all methods": {"on_each_member's_sign": {"agree": 3, "disagree": 0}, "on_each_pair's_order": {"agree": 3, "disagree": 0}}, "r²SCAN against r²SCAN+rVV10": {"on_each_member's_sign": {"agree": 3, "disagree": 0}, "on_each_pair's_order": {"agree": 3, "disagree": 0}, "mean_difference": 0.967, "mean_absolute_difference_as_percent_of_the_mean_size": 1.4, "mean_absolute_difference_in_changes_between_members_as_percent_of_their_mean_size": 25.0}, "PBEsol against r²SCAN+rVV10": {"on_each_member's_sign": {"agree": 3, "disagree": 0}, "on_each_pair's_order": {"agree": 3, "disagree": 0}, "mean_difference": -0.367, "mean_absolute_difference_as_percent_of_the_mean_size": 0.5, "mean_absolute_difference_in_changes_between_members_as_percent_of_their_mean_size": 4.2}, "LDA against r²SCAN+rVV10": {"on_each_member's_sign": {"agree": 3, "disagree": 0}, "on_each_pair's_order": {"agree": 3, "disagree": 0}, "mean_difference": -0.5, "mean_absolute_difference_as_percent_of_the_mean_size": 0.7, "mean_absolute_difference_in_changes_between_members_as_percent_of_their_mean_size": 20.8}}}]}